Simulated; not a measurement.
{"material": "amorphous SiO₂/largely crystalline HfO₂ with an oxide layer of In, at 3.6×10¹⁴ cations/cm²", "family": "thinner and thicker dipole layers between amorphous silica and largely crystalline hafnia", "design": {"dopant": "In", "codopant": null, "share": 50, "cations": 4}, "added_cations_1e14_per_cm2": {"In": 3.63}, "method": "Learned potentials made this structure. NEP89 quenched the two films, and PET-MAD relaxed them, and then, with every mass set to 25 u, melted the middle of the stack at 5000 K, held it at 3200 K for 4.5 ps, cooled it to 1400 K in 9 ps and then to 100 K, and relaxed it. r²SCAN at 500 eV (PAW, Γ point, dipole correction) then relaxed it for up to 12 steps, towards 0.12 eV/Å. Atoms tagged 0 stayed where the potentials put them, and those tagged 2 moved as one body. The undoped stacks' and crystalline oxides' values were calculated beforehand in the DFT code, with the same PAW files. A threshold shift is the vacuum step of a blank, which is the same stack with a layer of HfO₂, less this stack's. The blank's layer has as many cations as this one. What HSE06 adds to the blank is taken from a blank with eight. No cell was tested for whether bonds still join the silica to the hafnia.", "check_against_measurements": "At this dose the method failed its check. With La, Al and Y, mean shifts from the blank were 0.165 V off, where predicting no shift gives 0.166, though the three came out in the measured order. From the stack with no layer, which wasn't the check's zero, they were 0.05 V off. The measured values were interpolated or scaled from other doses, and the other elements and quantities are unchecked at this one. No measured shift was compared for In.", "limits": "There is no silicon channel, gate metal or fixed charge, and the layer was put at the interface by hand. The potentials have no explicit long-range electrostatics. PET-MAD's energies favour large dipoles more than r²SCAN's do, so it probably exaggerates differences between layers. The slab's free faces can set its gap. The melt's height is fixed by an assumed volume for each oxide, which the added thickness mostly repeats.", "note": "This is one small glass. Its step scatters from glass to glass by 0.6 to 1.2 V, depending on the layer, so only the mean of many is a prediction. A state's shares are as the DFT code divides it among the atoms, and another division would give other shares.", "zero_of_the_shifts": "The blank only adds HfO₂ to HfO₂, which should shift nothing, yet its vacuum step lies 0.21 ± 0.05 V from that of the stack with no layer, for an unknown cause. So the zero of these shifts is unsure by about that much, and those from the blank were mostly more negative than the measured ones. This layer's mean shift is negative from the blank and positive from the stack with no layer, so the calculation doesn't show which way it moves a threshold.", "threshold_shift_of_all_cells_V": {"mean": -0.152, "standard_error": 0.062, "cells": 127, "mean_from_the_stack_with_no_layer": 0.06}, "r2SCAN": {"vacuum_step_hafnia_less_silica_eV": -1.673, "slab_gap_eV": 3.454, "highest_filled_state_shares": {"O": 0.94, "Si": 0.0, "Hf": 0.05, "In": 0.01}, "lowest_empty_state_shares": {"O": 0.53, "Si": 0.02, "Hf": 0.11, "In": 0.34}, "threshold_shift_V": 0.402, "largest_force_left_eV_per_angstrom": 0.178, "dopants": {"In": {"effective_coordination_number": 4.41, "oxygen_bond_angstrom": 2.112, "share_of_its_oxygens_on_Si": 0.38, "share_of_its_oxygens_on_Hf": 0.75}}, "Si_O_Si_bridges": 41, "oxygens_on_one_Si": 14, "O_O_bonds": 0}, "structure_from_the_learned_potentials": {"cell_angstrom": [10.5, 10.5, 28.0], "elements": "O O Si Si O O O O O Si O O O Si Si Si O O Si O Si O O Si O Si O Si O O O O O O O Si Si O Si O Si Si Si O O O Si Si O Si O O O O Si O O Si O O O O O O Si O O O O O Si O Hf O O O O Hf Hf Hf O O O O O Hf O Hf O Hf O O O O Hf Hf O O Hf O O O Hf Hf Hf O O O O Hf O O Hf O O Hf Hf O O O O O O O O Hf O Hf O O O O Hf O O O Hf Hf O Hf O O Hf O O In O In O In O O O In", "tags": "0101110001010011111010110011101101100000001000010100000110111011010100112212122211112121211122221212111212221122211211221221111211121221222112121111111111", "positions_angstrom": [[4.548, 9.423, 6.323], [9.857, 3.508, 9.369], [1.286, 8.733, 8.932], [0.609, 2.562, 9.778], [8.432, 2.202, 17.176], [3.924, 2.498, 10.988], [8.358, 1.677, 8.494], [8.595, 7.397, 7.787], [8.01, 4.345, 7.599], [4.903, 5.414, 9.954], [7.079, 8.586, 5.834], [0.392, 1.499, 10.984], [4.397, 6.359, 8.71], [4.321, 5.8, 7.214], [2.617, 0.288, 13.868], [1.93, 0.626, 17.726], [8.933, 8.614, 10.206], [7.999, 5.807, 12.637], [7.697, 5.368, 11.058], [0.946, 1.65, 8.476], [9.343, 7.328, 9.251], [2.76, 8.645, 8.245], [5.932, 1.374, 9.724], [2.832, 4.33, 14.189], [8.089, 6.135, 5.608], [7.242, 4.876, 6.254], [10.331, 9.762, 12.184], [4.736, 2.456, 9.591], [2.682, 9.86, 17.065], [6.336, 0.711, 5.352], [3.206, 9.341, 14.363], [3.712, 5.154, 11.037], [6.229, 2.314, 7.391], [8.536, 0.408, 15.268], [2.34, 3.614, 12.796], [0.662, 1.818, 6.865], [0.393, 9.435, 6.258], [3.767, 2.085, 8.326], [6.037, 2.273, 5.793], [2.039, 2.406, 6.289], [8.977, 3.139, 8.063], [6.831, 1.205, 8.392], [1.024, 0.07, 11.433], [0.237, 0.528, 5.959], [6.647, 10.227, 7.771], [4.456, 2.57, 5.653], [3.451, 2.866, 6.908], [8.844, 9.37, 11.641], [1.895, 8.942, 5.816], [2.92, 3.744, 11.302], [9.952, 2.892, 6.78], [6.951, 3.549, 5.282], [3.434, 4.455, 7.19], [9.718, 8.455, 5.664], [8.378, 7.651, 6.2], [5.303, 3.962, 9.346], [1.73, 3.634, 10.22], [3.227, 8.516, 6.671], [2.377, 0.308, 12.274], [7.699, 3.781, 11.335], [1.007, 5.11, 16.956], [3.613, 6.975, 6.344], [6.961, 3.851, 15.351], [6.253, 6.006, 10.628], [6.135, 9.835, 6.273], [8.814, 6.029, 10.079], [0.512, 7.299, 9.109], [7.857, 0.128, 11.766], [0.296, 9.447, 7.871], [5.799, 5.492, 6.648], [8.288, 7.037, 13.667], [1.476, 9.615, 10.231], [1.466, 0.145, 21.188], [5.301, 8.899, 20.709], [9.06, 5.377, 16.714], [0.098, 0.149, 22.661], [1.235, 7.091, 19.104], [9.303, 1.895, 22.289], [1.465, 7.145, 21.187], [9.303, 8.893, 22.291], [0.722, 1.612, 17.084], [6.281, 9.498, 15.298], [9.123, 0.179, 18.552], [6.4, 1.982, 13.714], [5.346, 7.148, 22.667], [6.541, 7.643, 16.48], [8.158, 0.145, 22.717], [4.934, 5.138, 18.682], [2.578, 1.895, 20.905], [10.268, 5.516, 18.593], [3.782, 3.624, 19.242], [1.84, 5.571, 14.415], [0.098, 7.148, 22.662], [8.158, 3.646, 22.716], [4.05, 8.894, 22.292], [6.714, 7.145, 21.193], [2.684, 3.354, 15.518], [0.05, 5.401, 20.704], [0.004, 5.278, 15.187], [7.826, 1.895, 20.905], [9.736, 3.537, 14.404], [4.919, 3.63, 17.058], [5.11, 2.826, 15.126], [1.465, 3.645, 21.188], [4.378, 9.969, 15.817], [8.157, 7.144, 22.718], [5.346, 0.147, 22.666], [7.827, 5.396, 20.904], [4.45, 4.405, 14.087], [5.087, 2.033, 18.574], [7.828, 8.894, 20.905], [5.346, 3.647, 22.668], [4.05, 5.394, 22.294], [1.099, 3.547, 19.001], [3.142, 1.692, 17.845], [4.051, 1.894, 22.294], [7.541, 0.285, 17.173], [5.584, 1.151, 16.63], [0.051, 8.899, 20.705], [5.3, 5.4, 20.71], [9.023, 6.996, 19.017], [0.098, 3.646, 22.66], [2.905, 3.646, 22.716], [1.246, 0.697, 14.537], [3.908, 1.153, 14.504], [7.62, 4.135, 17.238], [3.353, 5.783, 17.693], [6.715, 0.144, 21.194], [6.413, 0.492, 18.937], [6.45, 3.596, 19.019], [9.057, 3.89, 18.859], [2.906, 0.145, 22.716], [2.537, 3.819, 17.526], [0.05, 1.9, 20.703], [2.579, 8.895, 20.901], [7.876, 8.776, 17.393], [9.302, 5.395, 22.29], [6.714, 3.646, 21.193], [5.299, 1.9, 20.71], [9.948, 2.071, 18.704], [4.581, 8.136, 16.78], [2.905, 7.145, 22.715], [9.878, 8.702, 18.599], [2.578, 5.395, 20.903], [9.752, 6.819, 14.257], [10.152, 1.629, 15.219], [1.201, 0.16, 19.075], [7.772, 3.539, 13.383], [0.42, 8.304, 17.01], [7.198, 0.07, 13.697], [6.476, 5.957, 17.641], [8.168, 8.42, 12.83], [7.152, 6.937, 14.785], [2.373, 7.67, 17.382]]}, "structure_after_r2SCAN": {"cell_angstrom": [10.5, 10.5, 28.0], "elements": "O O Si Si O O O O O Si O O O Si Si Si O O Si O Si O O Si O Si O Si O O O O O O O Si Si O Si O Si Si Si O O O Si Si O Si O O O O Si O O Si O O O O O O Si O O O O O Si O Hf O O O O Hf Hf Hf O O O O O Hf O Hf O Hf O O O O Hf Hf O O Hf O O O Hf Hf Hf O O O O Hf O O Hf O O Hf Hf O O O O O O O O Hf O Hf O O O O Hf O O O Hf Hf O Hf O O Hf O O In O In O In O O O In", "tags": "0101110001010011111010110011101101100000001000010100000110111011010100112212122211112121211122221212111212221122211211221221111211121221222112121111111111", "positions_angstrom": [[4.548, 9.423, 6.323], [9.85, 3.515, 9.368], [1.286, 8.733, 8.932], [0.62, 2.588, 9.758], [8.368, 2.595, 17.188], [3.903, 2.526, 10.983], [8.358, 1.677, 8.494], [8.595, 7.397, 7.787], [8.01, 4.345, 7.599], [4.896, 5.429, 9.956], [7.079, 8.586, 5.834], [0.458, 1.539, 10.982], [4.397, 6.359, 8.71], [4.321, 5.8, 7.214], [2.626, 0.479, 13.86], [1.866, 1.005, 17.676], [8.961, 8.728, 10.161], [7.874, 5.974, 12.659], [7.67, 5.487, 11.068], [0.946, 1.65, 8.476], [9.344, 7.398, 9.251], [2.76, 8.645, 8.245], [5.926, 1.385, 9.72], [2.596, 4.526, 14.067], [8.089, 6.135, 5.608], [7.242, 4.876, 6.254], [10.382, 9.798, 12.166], [4.731, 2.468, 9.592], [2.7, 10.231, 17.12], [6.336, 0.711, 5.352], [3.274, 9.588, 14.429], [3.709, 5.174, 11.043], [6.229, 2.314, 7.391], [8.537, 0.824, 15.257], [2.237, 3.657, 12.726], [0.662, 1.818, 6.865], [0.393, 9.435, 6.258], [3.767, 2.085, 8.326], [6.037, 2.273, 5.793], [2.039, 2.406, 6.289], [8.977, 3.139, 8.063], [6.831, 1.205, 8.392], [1.081, 0.102, 11.423], [0.237, 0.528, 5.959], [6.647, 10.227, 7.771], [4.456, 2.57, 5.653], [3.451, 2.866, 6.908], [8.885, 9.49, 11.602], [1.895, 8.942, 5.816], [2.891, 3.775, 11.259], [9.952, 2.892, 6.78], [6.951, 3.549, 5.282], [3.434, 4.455, 7.19], [9.718, 8.455, 5.664], [8.378, 7.651, 6.2], [5.308, 3.974, 9.363], [1.748, 3.677, 10.13], [3.227, 8.516, 6.671], [2.439, 0.358, 12.26], [7.734, 3.913, 11.352], [1.084, 5.896, 16.897], [3.613, 6.975, 6.344], [6.922, 4.157, 15.341], [6.221, 6.075, 10.617], [6.135, 9.835, 6.273], [8.805, 6.142, 10.122], [0.512, 7.299, 9.109], [7.968, 0.305, 11.732], [0.296, 9.447, 7.871], [5.799, 5.492, 6.648], [8.227, 7.222, 13.647], [1.506, 9.639, 10.214], [1.372, 0.609, 21.14], [5.207, 9.363, 20.661], [9.138, 5.623, 16.66], [0.004, 0.612, 22.613], [1.105, 7.573, 19.068], [9.209, 2.358, 22.24], [1.372, 7.609, 21.139], [9.209, 9.357, 22.243], [0.605, 1.892, 17.025], [6.298, 9.863, 15.268], [9.026, 0.621, 18.61], [6.425, 2.227, 13.678], [5.252, 7.612, 22.619], [6.585, 8.04, 16.468], [8.064, 0.608, 22.668], [4.899, 5.568, 18.618], [2.484, 2.359, 20.856], [10.206, 5.957, 18.531], [3.707, 4.088, 19.178], [1.776, 5.905, 14.039], [0.005, 7.612, 22.613], [8.064, 4.109, 22.667], [3.956, 9.357, 22.244], [6.621, 7.609, 21.145], [1.942, 3.83, 15.448], [-0.043, 5.864, 20.656], [0.111, 5.535, 15.125], [7.732, 2.359, 20.857], [9.736, 3.82, 14.357], [4.672, 4.007, 16.94], [5.177, 3.06, 15.087], [1.372, 4.109, 21.139], [4.395, 10.292, 15.867], [8.063, 7.608, 22.67], [5.252, 0.611, 22.618], [7.733, 5.86, 20.856], [4.197, 4.507, 14.184], [4.953, 2.455, 18.533], [7.735, 9.358, 20.857], [5.253, 4.111, 22.619], [3.956, 5.858, 22.245], [1.032, 4.042, 18.85], [3.019, 2.143, 17.763], [3.957, 2.358, 22.246], [7.508, 0.717, 17.176], [5.539, 1.544, 16.606], [-0.042, 9.363, 20.656], [5.206, 5.864, 20.662], [8.937, 7.4, 18.912], [0.004, 4.11, 22.611], [2.812, 4.11, 22.667], [1.201, 0.794, 14.461], [3.794, 1.486, 14.536], [7.624, 4.522, 17.217], [3.357, 6.278, 17.664], [6.621, 0.608, 21.146], [6.31, 0.923, 18.904], [6.345, 3.994, 18.917], [8.99, 4.311, 18.872], [2.812, 0.608, 22.668], [2.471, 4.33, 17.427], [-0.043, 2.364, 20.654], [2.485, 9.359, 20.853], [7.879, 9.221, 17.386], [9.208, 5.859, 22.241], [6.62, 4.109, 21.145], [5.206, 2.364, 20.661], [9.891, 2.479, 18.655], [4.695, 8.546, 16.858], [2.811, 7.608, 22.666], [9.785, 9.15, 18.578], [2.484, 5.859, 20.855], [9.692, 6.983, 14.222], [10.248, 1.939, 15.105], [1.14, 0.633, 19.056], [7.827, 3.774, 13.408], [0.339, 8.918, 16.985], [7.288, 0.329, 13.658], [6.483, 6.315, 17.575], [8.147, 8.574, 12.769], [7.112, 7.234, 14.784], [2.193, 8.031, 17.304]]}, "run_times": ["melt and quench of 2 cells with the learned potential PET-MAD, 64 runs (154 atoms): 1,990 to 5,156 s each on 4 vCPUs (AMD EPYC, Intel Xeon).", "r²SCAN relaxation, 127 runs (154 atoms): 94 to 569 s each on 16 vCPUs (AMD EPYC, Intel Xeon).", "HSE06 single point, 4 runs (154 atoms): 332 to 412 s each on 16 vCPUs (AMD EPYC)."]}